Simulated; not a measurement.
{"film": "amorphous In–Zn oxide (In:Zn = 1:2)", "defect": "an oxygen vacancy", "method": "Plane-wave PAW DFT in VASP 6.6.1, with the potentials In_d, Ga_d_GW, Zn, O and H, at 450 eV, in a periodic amorphous cell of about 72 metal atoms, made self-consistent at the one k-point (¼, ¼, ¼). Each run begins with a rough one in PBEsol, which in a charged cell gives a BRMIX warning, as it starts from neutral atoms. Every run is a single point at a structure that r²SCAN relaxed in our DFT code, in a cell that a learned potential had quenched. A defect's structure is a minimum from a search about one site. It needn't be the lowest there, nor its charge the stable one. The cell has one defect for about 100 O, and a uniform background cancels any charge. Its O are matched to the perfect film's by the least movement, which also names any vacant site, and a distance from the defect is from the nearest of that site and its H. r²SCAN and LAK are meta-GGAs, and HSE06 is a screened hybrid. A hyperfine coupling, as ESR or ENDOR sees it, is between the cell's one unpaired electron and a nucleus, with the atoms at rest, scalar relativity and no spin–orbit coupling. It has an isotropic (Fermi contact) part and a dipolar one, and its principal values include both. The core's polarisation is included for O, and left out for the metals. The nuclear g-factors are 5.586 for ¹H, −0.758 for ¹⁷O, 1.231 for ¹¹⁵In, 1.344 for ⁶⁹Ga and 0.350 for ⁶⁷Zn, from PySCF's table. An atom's spin is that within its own sphere, so the atoms' spins add up to less than one, and H's small sphere holds only about 37% of a neutral H atom's. The spread is the share of the atoms over which the spin lies, by the participation ratio of their spins' sizes. The pattern's standard deviation is that in field of all the ESR lines together, resolved splittings included, from the couplings of all the cell's In, Ga and H, taken as those isotopes, over all directions, at a g of 2 and in a much greater field. It isn't one line's width, and where one nucleus gives most of it, ESR may see separate lines. In, Ga and Zn count as bonded to O within 2.65, 2.35 and 2.5 Å, and to H within 2.45, 2.2 and 2.25, and H to O within 1.3.", "film's_making": "The film is modelled by 7 cubic, periodic and stoichiometric cells of 156 atoms, with no surface and no hydrogen of their own. A learned potential cooled each from a melt, at 10 K/ps from 1,900 to 700 K, at no pressure. 1 more of this film's cells was dropped for beginning to crystallise. r²SCAN relaxed the cells to zero pressure, though a cube keeps a shear stress of about 1 GPa, and aged them: it put a vacancy (neutral, and +2) or a proton at each O, or a hydride beside each metal atom, relaxed, undid that and relaxed again, and kept any form that was over 0.04 eV lower with no O–O or metal–metal bond. A wider search can still find lower ones. A sputtered or ALD film isn't made so, and its structure may differ.", "known_errors": "Such a form is almost never the stable one, and many sites have none. Of about 2,100, 99% lay over the mean of the two neighbouring charges in HSE06, and a neutral H atom by 1.7 to 3.2 eV. In eight small radicals in r²SCAN, each element's largest principal values were on average within 3% of those of PySCF with all electrons. In another, whose spin lies in a p orbital of O, r²SCAN's isotropic part there was 50% too large, and HSE06's 4%. At a Zn with spin in its d shell, the core's term that is left out can exceed the isotropic coupling. In six defects' cells in r²SCAN, four k-points moved the largest isotropic coupling by at most 3%, though in three the gap closed, so a larger cell, which wasn't tried, might not hold the electron so. LAK's and HSE06's values are at r²SCAN's structure, and would differ at their own. No second code has repeated a film.", "lab_check": "Against the largest principal values at ten nuclei, of interstitial Zn in ZnSe, H in CaF₂, muonium in MgO and the radicals ZnH, GaO and InO, HSE06's median miss was 5%, with eight within 30%, which passes our bars of 15% and three quarters. r²SCAN's was 5%, and LAK's 6%. But the only Ga and In among them, in GaO and InO, were 46 and 68% too small in HSE06, 30 and 44% in r²SCAN, and 10 and 12% in LAK. We found no measured coupling of a vacancy, or in a film.", "series": "Hyperfine couplings: oxygen vacancies in amorphous In–Zn oxide (In:Zn = 1:2)", "cell": {"name": "cell 3, site 138", "atoms_with_no_defect": "In24 Zn48 O84", "side_Å": 12.44, "film's_density_g/cm³": 6.17}, "charge": "+1", "metals_about_the_vacant_site_in_the_perfect_film": "In2Zn2", "atoms_within_4_Å_of_the_defect_or_described_below,_by_their_numbers_in_this_cell,_xyz_in_Å": "the vacant site: 0.00 0.00 0.00; In 2: 0.11 1.76 -0.88; Zn 35: 0.81 -1.00 -1.86; Zn 61: 1.97 0.73 1.35; In 23: -2.36 -0.86 0.85; O 150: 1.45 -2.39 -0.68; O 125: 2.22 1.82 -0.34; O 74: -2.24 -1.46 -1.10; O 96: -0.32 2.71 1.01; O 110: -1.70 1.59 -1.95; O 101: 1.24 -0.66 2.82; Zn 42: -0.10 -3.18 0.27; Zn 47: -1.71 1.84 2.04; O 78: -1.33 -2.51 1.63; Zn 63: -1.88 -0.29 -2.68; O 76: -1.85 0.06 2.73; O 81: 3.30 -0.61 0.83; O 95: -3.19 1.14 0.70; O 84: 2.64 -0.48 -2.39; O 131: -0.28 -1.17 -3.39; O 130: 0.81 2.29 -2.85; Zn 27: 3.29 -1.66 -0.82; In 11: -0.63 -1.53 3.51; Zn 58: -3.48 1.30 -1.22; In 8: -1.24 2.62 -3.87; In 5: -1.28 4.61 0.58", "about_this_form": ["In r²SCAN this form's highest filled level lies over the conduction edge or within 0.6 eV of it, so in a larger cell the band may take its electrons."], "electrons": "one more than O²⁻, OH⁻, H⁻ and H₂ need", "energy_over_the_mean_of_the_two_neighbouring_charges'_forms_in_HSE06_in_dft,_which_is_positive_if_this_form_is_never_the_stable_one_eV": 0.4, "spin's_spread": {"r²SCAN": 0.077, "LAK": 0.068, "HSE06": 0.058}, "atom_with_the_most_spin_in_its_sphere": {"r²SCAN": "In 2", "LAK": "In 2", "HSE06": "In 2"}, "nuclei,_which_are_any_H_and_the_atoms_with_the_most_spin_or_contact_density": [{"nucleus": "¹¹⁵In of atom 2", "neighbours": "O at 2.11, 2.15, 2.16 and 2.17 Å; nearest metal Zn at 3.00 Å", "from_the_defect_Å": 1.97, "in_the_perfect_film": "O at 2.11, 2.14, 2.14, 2.17 and 2.17 Å; nearest metal Zn at 3.00 Å", "moved_from_there_Å": 0.21, "spin_in_s,_p_and_d": {"r²SCAN": "0.062 0.057 0.013", "LAK": "0.066 0.066 0.011", "HSE06": "0.078 0.060 0.014"}, "isotropic_coupling_MHz": {"r²SCAN": 1911, "LAK": 1938, "HSE06": 2159}, "principal_values_MHz": {"r²SCAN": [1843, 1847, 2042], "LAK": [1861, 1866, 2087], "HSE06": [2084, 2088, 2307]}}, {"nucleus": "¹⁷O of atom 125", "neighbours_(and_how_many_O_each_metal_has)": "Zn at 1.97 Å (4 O), Zn at 2.02 Å (4 O), In at 2.17 Å (4 O), In at 2.34 Å (6 O)", "from_the_defect_Å": 2.89, "in_the_perfect_film": "Zn at 1.95 Å (4 O), In at 2.17 Å (5 O), Zn at 2.19 Å (5 O), In at 2.25 Å (6 O)", "moved_from_there_Å": 0.09, "spin_in_s,_p_and_d": {"r²SCAN": "0.007 0.059 0.000", "LAK": "0.007 0.062 0.000", "HSE06": "0.008 0.061 0.000"}, "isotropic_coupling_MHz": {"r²SCAN": -63.4, "LAK": -65.2, "HSE06": -69.6}, "principal_values_MHz": {"r²SCAN": [-52.0, -52.2, -86.0], "LAK": [-54.1, -54.3, -87.4], "HSE06": [-57.2, -57.5, -94.1]}}, {"nucleus": "¹⁷O of atom 110", "neighbours_(and_how_many_O_each_metal_has)": "Zn at 1.95 Å (4 O), Zn at 2.03 Å (5 O), In at 2.11 Å (4 O), In at 2.23 Å (6 O)", "from_the_defect_Å": 3.04, "in_the_perfect_film": "Zn at 1.96 Å (4 O), Zn at 2.03 Å (5 O), In at 2.11 Å (5 O), In at 2.20 Å (6 O)", "moved_from_there_Å": 0.04, "spin_in_s,_p_and_d": {"r²SCAN": "0.006 0.055 0.000", "LAK": "0.006 0.058 0.000", "HSE06": "0.007 0.057 0.000"}, "isotropic_coupling_MHz": {"r²SCAN": -49.4, "LAK": -51.9, "HSE06": -54.7}, "principal_values_MHz": {"r²SCAN": [-38.5, -39.0, -70.7], "LAK": [-41.2, -41.5, -73.1], "HSE06": [-43.0, -43.3, -77.9]}}, {"nucleus": "⁶⁷Zn of atom 35", "neighbours": "O at 1.89, 1.93 and 1.97 Å; nearest metal Zn at 2.77 Å", "from_the_defect_Å": 2.26, "in_the_perfect_film": "O at 1.95, 1.98, 2.02 and 2.03 Å; nearest metal Zn at 2.78 Å", "moved_from_there_Å": 0.28, "spin_in_s,_p_and_d": {"r²SCAN": "0.020 0.030 0.011", "LAK": "0.020 0.032 0.012", "HSE06": "0.022 0.031 0.010"}, "isotropic_coupling_MHz": {"r²SCAN": 89, "LAK": 86, "HSE06": 92}, "principal_values_MHz": {"r²SCAN": [81, 84, 102], "LAK": [77, 80, 101], "HSE06": [84, 86, 105]}}, {"nucleus": "¹¹⁵In of atom 5", "neighbours": "O at 2.08, 2.09, 2.11, 2.17 and 2.20 Å; nearest metal Zn at 3.05 Å", "from_the_defect_Å": 4.82, "in_the_perfect_film": "O at 2.07, 2.08, 2.10, 2.17 and 2.19 Å; nearest metal Zn at 3.03 Å", "moved_from_there_Å": 0.13, "spin_in_s,_p_and_d": {"r²SCAN": "0.002 0.001 0.001", "LAK": "0.001 0.001 0.001", "HSE06": "0.002 0.001 0.001"}, "isotropic_coupling_MHz": {"r²SCAN": 51.3, "LAK": 38.2, "HSE06": 43.8}, "principal_values_MHz": {"r²SCAN": [50.0, 50.2, 53.6], "LAK": [36.9, 37.1, 40.6], "HSE06": [42.5, 42.7, 46.4]}}, {"nucleus": "¹¹⁵In of atom 8", "neighbours": "O at 2.12, 2.14, 2.18, 2.23, 2.31 and 2.32 Å; nearest metal Zn at 3.00 Å", "from_the_defect_Å": 4.84, "in_the_perfect_film": "O at 2.14, 2.16, 2.16, 2.20, 2.29 and 2.30 Å; nearest metal Zn at 2.99 Å", "moved_from_there_Å": 0.03, "spin_in_s,_p_and_d": {"r²SCAN": "0.002 0.000 0.001", "LAK": "0.002 0.000 0.001", "HSE06": "0.003 0.000 0.001"}, "isotropic_coupling_MHz": {"r²SCAN": 75.0, "LAK": 55.5, "HSE06": 69.9}, "principal_values_MHz": {"r²SCAN": [73.9, 74.2, 77.1], "LAK": [54.2, 54.6, 57.7], "HSE06": [68.7, 68.9, 72.1]}}], "ESR_pattern's_standard_deviation_mT": {"whole": {"r²SCAN": 196.8, "LAK": 199.4, "HSE06": 222.1}, "without_the_nucleus_that_adds_most": {"r²SCAN": 13.6, "LAK": 9.3, "HSE06": 11.2}}, "run_times": ["r²SCAN single point with spin, and hyperfine couplings, in VASP (155 atoms): 1,900 s on 16 vCPUs (AMD EPYC).", "LAK single point with spin, and hyperfine couplings, in VASP (155 atoms): 2,580 s on 16 vCPUs (Intel Xeon).", "HSE06 single point with spin, and hyperfine couplings, in VASP (155 atoms): 3,296 s on 32 vCPUs (AMD EPYC)."]}